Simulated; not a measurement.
{"formula": "YPd6Zn6", "space_group": "Immm", "property": "plasma frequency and Fermi velocity", "method": {"name": "r²SCAN", "program": "The DFT code and BoltzTraP2 26.3.1", "known_error": "In our tests on 28 metals, its plasma frequencies missed the measured ones by 13% in the median and were mostly too high, most of all in the magnets Fe and FeSn, at 1.7 and 2.6 times the measured."}, "notes": ["BoltzTraP2 interpolated the bands from 1245 irreducible k-points. The sums over the Fermi surface are at 300 K, without spin–orbit coupling. The plasma frequency is Drude's, unscreened. All electrons are taken to have one mean free path λ, which isn't calculated. Correlations that make electrons heavier are left out."], "values": {"plasma_frequency_eV": 4.7, "rms_fermi_velocity_1e5_m_per_s": 5.77, "resistivity_times_mean_free_path_1e-16_ohm_m2": 14.0, "lowest_plasma_frequency_eV": 4.37, "highest_plasma_frequency_eV": 5.12, "resistivity_times_mean_free_path_along_best_axis_1e-16_ohm_m2": 13.2, "resistivity_times_mean_free_path_along_worst_axis_1e-16_ohm_m2": 15.2}, "structure": {"cell": {"a": 5.164, "b": 8.725, "c": 8.742}, "sites": [["Y", "2a", 0, 0, 0], ["Pd", "4g", 0, 0.3439, 0], ["Pd", "4i", 0, 0, 0.34], ["Pd", "4j", 0.5, 0, 0.1828], ["Zn", "4h", 0, 0.2588, 0.5], ["Zn", "8k", 0.25, 0.25, 0.25]], "relaxed_in": "r²SCAN", "starting_structure": "a calculated one from the Alexandria database"}, "ground_state": {"method": "r²SCAN", "program": "dft", "energy_above_hull_meV_per_atom": 58, "magnetic_order": "none"}, "notes_on_the_results": {"notes": ["The plasma frequency is 5.12 eV along b, 4.58 along a and 4.37 along c, with a root mean square of 4.70. On their own k-mesh, these sums have 0.39 states per eV and atom at the Fermi level.", "The resistivity times λ is 13.2 × 10⁻¹⁶ Ω m² along b, 13.7 along a and 15.2 along c, with a harmonic mean of 14.0."]}, "run_times": {"this_property": ["r²SCAN single point with band energies, 8 runs (13 atoms, 256 k-points): from 20 s (bands at 623 k-points) to 45 s (bands at 622 k-points) on 16 vCPUs, summing to 4.5 min.", "BoltzTraP2, band interpolation and Boltzmann transport, 4 runs (13 atoms, 6 bands): from 5 s (71 irreducible k-points) to 10 s (1,245 irreducible k-points) on 4 vCPUs (AMD EPYC), summing to 30 s.", "Together these used 74 vCPU-minutes."]}}